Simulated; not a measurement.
{"material": "amorphous Al₀.₈Tm₀.₂O₁.₅ on GaAs", "family": "amorphous insulators on silicon, germanium and other cubic channels", "design": {"channel": "GaAs", "host": "Al", "guest": "Tm", "share": 0.2, "nitrogen": 0}, "what": "one cell of amorphous Al₀.₈Tm₀.₂O₁.₅", "formula": "Al37Tm9O69", "method": "Quenched from the melt with the learned potential PET-MAD, which also gave the vibrations, and relaxed with its cell in r²SCAN (our DFT code). The gap with vibrations is from one snapshot, so its difference from the gap at rest is noisy. A gap is at Γ. It passes over one filled level for every 20 anions, and up to as many empty ones that are spread over fewer than ten atoms. Our DFT code is version 0.2.0, and VASP is version 6.6.1, in our patched build r10. PET-MAD gives forces in two ways, as the gradient of its energy and by a quicker direct prediction, which needn't agree with it. This cell was quenched with the gradient, and the glasses in the method's own check against measurements with the direct forces. The optical permittivity is from r²SCAN in VASP.", "check_against_measurements": {"summary": "This method failed its check, against internal photoemission from one group on 12 channels and photoemission from seven groups on silicon. Between channels, a change in the insulator's conduction edge over the channel's valence edge was 0.68 eV off (root mean square), where 0.5 was allowed and predicting no change gives 0.70. A change of insulator was 0.69 eV off for electrons, against 0.64, and 0.87 for holes, against 0.92. Without silica, both were about twice as far off as predicting no change. Against internal photoemission, the conduction edges of insulators other than silica lay 0.5 eV too low on silicon, on average, and 0.5 eV too high on germanium. Barriers for holes were 0.7 eV too high on average, and Al₂O₃'s and HfO₂'s on silicon 0.9 to 2.3 eV too high. Nine of the alloy channels weren't compared, SiGe among them. The channel's gap, which the barrier for electrons subtracts, is unchecked, as are the density, the permittivity and the bonds.", "properties": {}}, "known_limit": "Where our DFT code holds a lanthanide's 4f shell in the core, it uses pslibrary's PAW files with an added f projector. That projector was set by agreement with VASP, so a repeat in VASP isn't wholly independent.", "caveats": ["The learned potential treated Tm as Lu. DFT has Tm with its 4f shell in the core, so the edges leave out any 4f levels.", "By our own rule, a cell is partly crystallised if its cations' strongest Bragg peak is over half a perfect crystal's. Glassy ones have 0.15 to 0.4 of it, and some lie between.", "The hybrid's gaps of these glasses can miss those of real films by about 2 eV either way. Silica's is 9.9 eV against a measured 8.9 (Afanas'ev and Stesmans, 2000)."], "quench_ps": 13.8, "partly_crystallised": false, "density_g_cm3": 4.391, "optical_permittivity_zz": 2.898, "gap_ev": {"r2scan": 4.333, "hse06": 5.416, "dielectric_dependent_pbe0": 7.097, "dielectric_dependent_pbe0_with_vibrations": 6.908}, "cations": {"Al": {"anions_around": 4.486, "median_bond_angstrom": 1.806}, "Tm": {"anions_around": 6.667, "median_bond_angstrom": 2.261}}, "largest_force_left_ev_angstrom": 0.017, "structure_from_learned_potential": {"lattice_angstrom": [[11.092, 0.0, 0.0], [0.0, 11.092, 0.0], [0.0, 0.0, 11.092]], "sites_fractional": [["Tm", 0.6221, 0.0089, 0.9266], ["Al", 0.6339, 0.1556, 0.4393], ["Al", 0.9115, 0.0753, 0.8236], ["Al", 0.7779, 0.3676, 0.5757], ["Al", 0.0641, 0.5276, 0.6693], ["O", 0.1972, 0.0559, 0.3414], ["O", 0.7293, 0.4847, 0.149], ["O", 0.1288, 0.9167, 0.6686], ["Al", 0.0858, 0.615, 0.9404], ["Tm", 0.2715, 0.3723, 0.5667], ["O", 0.1725, 0.2014, 0.5603], ["O", 0.4482, 0.6049, 0.1003], ["Al", 0.9889, 0.874, 0.9993], ["O", 0.9401, 0.0103, 0.9595], ["O", 0.8266, 0.2321, 0.1354], ["O", 0.2707, 0.2786, 0.9632], ["O", 0.2808, 0.0052, 0.1393], ["O", 0.7195, 0.7452, 0.6795], ["O", 0.2514, 0.6132, 0.9277], ["Al", 0.5088, 0.3014, 0.6171], ["O", 0.3886, 0.8282, 0.038], ["Al", 0.3331, 0.972, 0.9949], ["Al", 0.1733, 0.6222, 0.3791], ["Al", 0.1767, 0.8492, 0.8032], ["O", 0.4018, 0.4464, 0.8818], ["O", 0.3547, 0.202, 0.2152], ["Tm", 0.6391, 0.6279, 0.0549], ["O", 0.7633, 0.0707, 0.4453], ["O", 0.0675, 0.7769, 0.8971], ["Al", 0.3852, 0.6855, 0.9749], ["O", 0.9863, 0.5642, 0.8057], ["Al", 0.6508, 0.7488, 0.828], ["Al", 0.0974, 0.4844, 0.152], ["O", 0.0511, 0.6321, 0.1019], ["O", 0.0472, 0.3954, 0.5712], ["O", 0.8737, 0.9661, 0.7128], ["O", 0.6039, 0.8656, 0.4619], ["Al", 0.742, 0.8719, 0.1322], ["O", 0.1122, 0.1819, 0.1347], ["Al", 0.8332, 0.3853, 0.0801], ["O", 0.4458, 0.4586, 0.616], ["Al", 0.0111, 0.7566, 0.1899], ["O", 0.6377, 0.7615, 0.2107], ["Al", 0.6992, 0.7925, 0.3597], ["Al", 0.7236, 0.6275, 0.5773], ["O", 0.4146, 0.2903, 0.4681], ["O", 0.4693, 0.616, 0.3385], ["O", 0.6007, 0.3046, 0.7575], ["O", 0.9858, 0.0984, 0.5195], ["Al", 0.9921, 0.4111, 0.4148], ["Al", 0.3475, 0.0485, 0.2802], ["O", 0.3754, 0.2391, 0.7029], ["O", 0.7417, 0.6228, 0.8903], ["O", 0.4576, 0.7009, 0.6073], ["O", 0.2479, 0.4215, 0.1714], ["O", 0.1041, 0.4569, 0.9816], ["Al", 0.4745, 0.974, 0.4762], ["Tm", 0.2532, 0.0842, 0.7041], ["O", 0.4792, 0.4068, 0.2574], ["O", 0.0816, 0.8867, 0.1319], ["O", 0.228, 0.9799, 0.877], ["O", 0.6433, 0.3038, 0.5147], ["O", 0.6225, 0.2365, 0.9989], ["O", 0.513, 0.6701, 0.8766], ["O", 0.0509, 0.7368, 0.3415], ["Tm", 0.3784, 0.5817, 0.7482], ["O", 0.813, 0.3877, 0.9161], ["O", 0.3756, 0.9576, 0.6051], ["Al", 0.4319, 0.8353, 0.6878], ["Al", 0.0093, 0.2313, 0.6282], ["Al", 0.2465, 0.2673, 0.1182], ["O", 0.4445, 0.0678, 0.9361], ["O", 0.0771, 0.5074, 0.3257], ["O", 0.9307, 0.8861, 0.4925], ["O", 0.861, 0.2722, 0.6642], ["O", 0.6746, 0.8273, 0.9781], ["O", 0.8068, 0.8872, 0.2887], ["Al", 0.455, 0.5839, 0.4965], ["Al", 0.2435, 0.4327, 0.909], ["Al", 0.7133, 0.2707, 0.8615], ["Al", 0.6792, 0.1768, 0.141], ["O", 0.9764, 0.0687, 0.2717], ["O", 0.9703, 0.3879, 0.1582], ["O", 0.5693, 0.8887, 0.7656], ["Tm", 0.4194, 0.7702, 0.2333], ["O", 0.039, 0.6387, 0.5586], ["O", 0.0427, 0.142, 0.7552], ["O", 0.4857, 0.0973, 0.3646], ["O", 0.6761, 0.02, 0.1173], ["O", 0.2784, 0.5575, 0.4837], ["O", 0.6305, 0.2384, 0.2852], ["O", 0.5716, 0.0803, 0.5706], ["Al", 0.1036, 0.1466, 0.424], ["Al", 0.3747, 0.523, 0.2245], ["Al", 0.4581, 0.2625, 0.3171], ["Al", 0.8822, 0.9981, 0.3786], ["O", 0.2041, 0.4737, 0.7362], ["O", 0.6187, 0.552, 0.4905], ["O", 0.0361, 0.272, 0.3548], ["O", 0.7995, 0.6921, 0.4449], ["O", 0.2645, 0.649, 0.2508], ["O", 0.836, 0.4159, 0.4315], ["O", 0.8812, 0.7932, 0.0927], ["Al", 0.9938, 0.968, 0.6141], ["Al", 0.9754, 0.2272, 0.2062], ["O", 0.7602, 0.1227, 0.8433], ["O", 0.3853, 0.9072, 0.3529], ["Al", 0.8331, 0.5201, 0.8185], ["Tm", 0.4491, 0.263, 0.8874], ["Al", 0.1248, 0.0286, 0.1929], ["Al", 0.9539, 0.7327, 0.4668], ["Tm", 0.7051, 0.9459, 0.6151], ["Tm", 0.6564, 0.4446, 0.3318], ["O", 0.3135, 0.775, 0.7767], ["O", 0.7868, 0.5047, 0.6638]]}, "structure_after_r2scan": {"lattice_angstrom": [[11.142, 0.069, -0.146], [0.069, 11.367, 0.134], [-0.146, 0.134, 10.821]], "sites_fractional": [["Tm", 0.6241, 0.0099, 0.9162], ["Al", 0.6348, 0.1539, 0.4432], ["Al", 0.9179, 0.0837, 0.8259], ["Al", 0.778, 0.3651, 0.5766], ["Al", 0.0589, 0.5212, 0.6729], ["O", 0.1991, 0.0567, 0.3389], ["O", 0.721, 0.4843, 0.1532], ["O", 0.1348, 0.9132, 0.6618], ["Al", 0.0857, 0.6199, 0.9409], ["Tm", 0.2678, 0.3711, 0.5649], ["O", 0.1708, 0.201, 0.5534], ["O", 0.4378, 0.6134, 0.0965], ["Al", 0.996, 0.8806, 0.9971], ["O", 0.9616, 0.0216, 0.9655], ["O", 0.8221, 0.2351, 0.1411], ["O", 0.2659, 0.284, 0.9607], ["O", 0.2778, 0.0148, 0.1315], ["O", 0.7263, 0.7388, 0.6809], ["O", 0.2493, 0.6168, 0.9225], ["Al", 0.508, 0.3087, 0.6168], ["O", 0.3899, 0.8341, 0.0394], ["Al", 0.3367, 0.9764, 0.9923], ["Al", 0.1693, 0.6192, 0.3835], ["Al", 0.1817, 0.8496, 0.8028], ["O", 0.4, 0.4471, 0.8863], ["O", 0.3513, 0.2033, 0.2109], ["Tm", 0.6294, 0.6284, 0.0571], ["O", 0.7627, 0.0676, 0.4377], ["O", 0.071, 0.7817, 0.8961], ["Al", 0.3799, 0.7009, 0.9631], ["O", 0.9835, 0.567, 0.8089], ["Al", 0.6547, 0.7472, 0.8286], ["Al", 0.0913, 0.4855, 0.1541], ["O", 0.0477, 0.6337, 0.1036], ["O", 0.0459, 0.3934, 0.5722], ["O", 0.8784, 0.9697, 0.7222], ["O", 0.6067, 0.8616, 0.4584], ["Al", 0.7453, 0.871, 0.1284], ["O", 0.1078, 0.1877, 0.1344], ["Al", 0.8237, 0.3873, 0.0879], ["O", 0.4444, 0.4585, 0.62], ["Al", 0.0151, 0.7583, 0.1896], ["O", 0.6398, 0.7602, 0.2091], ["Al", 0.703, 0.7919, 0.3584], ["Al", 0.7286, 0.6226, 0.5799], ["O", 0.4156, 0.3016, 0.4629], ["O", 0.4723, 0.6012, 0.3364], ["O", 0.5985, 0.3039, 0.7607], ["O", 0.9878, 0.0886, 0.5151], ["Al", 0.9851, 0.4096, 0.4117], ["Al", 0.3466, 0.052, 0.2774], ["O", 0.3752, 0.2406, 0.6993], ["O", 0.7421, 0.6209, 0.898], ["O", 0.4531, 0.6999, 0.6058], ["O", 0.2416, 0.4211, 0.1775], ["O", 0.1057, 0.4638, 0.9847], ["Al", 0.4807, 0.9722, 0.4737], ["Tm", 0.2591, 0.0822, 0.6986], ["O", 0.475, 0.4035, 0.2403], ["O", 0.0893, 0.8855, 0.1367], ["O", 0.2303, 0.9787, 0.8719], ["O", 0.6425, 0.3001, 0.5176], ["O", 0.6196, 0.2357, 0.002], ["O", 0.515, 0.672, 0.8764], ["O", 0.0497, 0.7353, 0.3465], ["Tm", 0.3736, 0.58, 0.7477], ["O", 0.8084, 0.3879, 0.9202], ["O", 0.3796, 0.9545, 0.6022], ["Al", 0.436, 0.8315, 0.6867], ["Al", 0.0127, 0.2268, 0.621], ["Al", 0.2392, 0.2723, 0.1178], ["O", 0.4455, 0.0683, 0.9279], ["O", 0.0749, 0.5059, 0.3293], ["O", 0.9223, 0.8817, 0.5026], ["O", 0.8655, 0.2632, 0.6563], ["O", 0.6782, 0.8305, 0.9743], ["O", 0.8097, 0.8851, 0.289], ["Al", 0.4551, 0.5808, 0.4999], ["Al", 0.2414, 0.4366, 0.91], ["Al", 0.7121, 0.2705, 0.8688], ["Al", 0.6793, 0.1719, 0.1448], ["O", 0.9791, 0.0687, 0.2711], ["O", 0.9657, 0.3899, 0.159], ["O", 0.5751, 0.883, 0.7596], ["Tm", 0.4153, 0.7647, 0.236], ["O", 0.0402, 0.635, 0.5626], ["O", 0.0502, 0.1367, 0.7509], ["O", 0.4803, 0.1019, 0.3697], ["O", 0.681, 0.0193, 0.1129], ["O", 0.2789, 0.5583, 0.4904], ["O", 0.6256, 0.2358, 0.2856], ["O", 0.5813, 0.0679, 0.5731], ["Al", 0.0994, 0.1411, 0.4168], ["Al", 0.3696, 0.522, 0.2189], ["Al", 0.4565, 0.2637, 0.3113], ["Al", 0.8836, 0.9969, 0.3781], ["O", 0.2013, 0.47, 0.7381], ["O", 0.6189, 0.5489, 0.5003], ["O", 0.0258, 0.2702, 0.3582], ["O", 0.8007, 0.689, 0.4462], ["O", 0.2616, 0.6472, 0.2549], ["O", 0.8298, 0.4168, 0.4293], ["O", 0.8875, 0.8032, 0.0887], ["Al", 0.9954, 0.9662, 0.6195], ["Al", 0.9723, 0.2289, 0.2052], ["O", 0.7676, 0.1287, 0.8526], ["O", 0.3927, 0.9111, 0.3444], ["Al", 0.8325, 0.5209, 0.8262], ["Tm", 0.4463, 0.2662, 0.8916], ["Al", 0.1232, 0.0316, 0.1854], ["Al", 0.9532, 0.7327, 0.4723], ["Tm", 0.7158, 0.9359, 0.6106], ["Tm", 0.6424, 0.4466, 0.3345], ["O", 0.3233, 0.7787, 0.7889], ["O", 0.7914, 0.4977, 0.6678]]}, "run_times": ["r²SCAN and HSE06 on the channel's crystal in our DFT code (8 atoms): 46 s on 16 vCPUs (Intel Xeon).", "melt and quench of the insulator on the channel with PET-MAD, 10 runs (250 atoms): 605 to 2,055 s each on 16 vCPUs (AMD EPYC, Intel Xeon).", "r²SCAN relaxation of the stack in our DFT code, 10 runs (250 atoms): 221 to 804 s each on 16 vCPUs (AMD EPYC, Intel Xeon).", "melt, quench and vibrations of the glass with PET-MAD, on its energy's gradient, 6 runs (115 atoms): 3,694 to 4,241 s each on 4 vCPUs (AMD EPYC).", "r²SCAN relaxation of the glass in our DFT code, 6 runs (115 atoms): 102 to 373 s each on 16 vCPUs (AMD EPYC, Intel Xeon).", "levels of the glass in our DFT code, once with HSE06 and twice with dielectric-dependent PBE0, 6 runs (115 atoms): 156 to 383 s each on 16 vCPUs (AMD EPYC, Intel Xeon)."]}